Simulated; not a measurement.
{"title": "A matched pair for the selective deposition of Mo: MoO₂Cl₂, with SiMe(NMe₂)₃ as the inhibitor, on Mo(110) and on SiO₂", "precursor": "MoO₂Cl₂ [dichlorodioxomolybdenum]", "inhibitor": "SiMe(NMe₂)₃ [tris(dimethylamino)(methyl)silane]", "series": ["Selective deposition: MoO₂Cl₂ [dichlorodioxomolybdenum], after each inhibitor, on two surfaces. The first is bare Mo(110), and the second is amorphous SiO₂ with 4.1 OH per nm²"], "method": "Plane-wave PAW DFT, on periodic slabs. Learned potentials quenched any glass and proposed the poses and paths, and r²SCAN+rVV10 refined the lowest, so it gives the structures, bond lengths and charges. The other functionals' energies are single points on those structures, with hybrids only where the slab has a gap. A lower pose or path may exist, and only a few sorts of first reaction were searched. On a layer those were up to three sorts at what is left of the surface, and one attack on the inhibitor.", "known_errors": "Such calculations failed our test of whether they predict a measured selectivity. A kinetic rule, which we fixed beforehand, turned their energies into a call of growth on one surface, on the other, or with no selectivity. It was right for 22 of 50 published cases (44%), where always saying “no selectivity” is right for 25. Of the 25 selective cases it got 6 and had 3 backwards, and it called 9 of the other 25 selective. Where all the functionals agreed it was right for 19 of 38. On 24 further cases it got 11, as does that same guess. This tests the slabs, the energies and that rule together, and says nothing of any one energy's accuracy. The simpler comparisons of rates that are given here weren't tested themselves, and neither they nor the methods' agreement should be read as a forecast of whether or where a film grows. Each surface is one small, ideal patch, which is taken to stay as it is. A rate is that of the most reactive site that was found, however scarce, so a face with few such sites can seem as reactive as one with many. Steps, grain boundaries, dirt, later reactions, the precursor's decomposition in the gas and the growth of nuclei are left out, so a ratio of first steps' rates isn't a film's selectivity. This method's transition states missed our check against measurements: r²SCAN+rVV10 put 18 of 19, mostly of small molecules on silicon and metals, lower against the gas than experiments do, and was off by 0.38 eV on average (76% of their mean size, or 3.7 decades in a rate at 250 °C), and rev-vdW-DF2 by 0.30 eV (59%). A second check judged r²SCAN+rVV10's mean errors by pass marks that we fixed beforehand. Its measurements are mostly of small molecules, and its desorptions mostly of weakly bound ones, near 200 K. The 55 free-energy barriers to desorption from metals were 22% off, mostly too high, which passes, but is no better than guessing one value for all (rev-vdW-DF2 was 30% off, mostly too low, and misses). Without Au and Ag r²SCAN+rVV10's error is 32%, which would miss. The 31 on bare oxides and graphite were 18% off, which passes (rev-vdW-DF2 was 29% off, and misses). The 20 prefactors of desorption were 1.5 decades off, mostly too high, which only just passes, but is no better than guessing one value for all. The 16 free-energy barriers to a first reaction on metals were 26% off, mostly too low, which misses (rev-vdW-DF2 was 26% off, mostly too low, and misses). The 14 free-energy barriers to a layer's decomposition on metals were 51% off, mostly too high, which misses, and is no better than guessing one value for all (rev-vdW-DF2 was 50% off, and misses). The worst was four times too high, in a perfect layer that left its fragments no free site, and 3 more layers gave no value. The 10 chances that a precursor reacts at a collision were 4.2 decades off, too high in 8, which misses, and is no better than guessing one value for all (rev-vdW-DF2 was 4.0 decades off, too high in 8, and misses). About half of those references are our estimates from the dose that saturates a face, whereas the calculation is for its best site. The 12 chances that H₂ or CH₄ reacts at a collision with a metal were 1.6 decades off, too high in 12, which passes (rev-vdW-DF2 was 1.0 decades off, too high in 10, and passes). The 43 full layers' densities were 27% off, which misses. On metals the outcome was right for 42 of 43 molecules that react on heating, and 18 of 27 that leave whole, which misses. Another 5 of its slowest cases hadn't ended. No rate was checked for a precursor of Mo, Ru or Hf, on a native oxide, or for any precursor on a layer. The SiO₂ slab isn't in its lowest form. The values here count from the slab as it was prepared, unless they say otherwise.", "definitions": "Energies are electronic ones, in eV, with no zero-point term. A binding energy, a top and a reaction energy count from the surface and the molecule apart, and are negative where they lie lower. A reaction's top is its highest saddle, or what stands in for one, and its products may lie higher still. Its barrier is that top above the whole molecule's bound state, as it's given. No barrier was searched between that state and the gas or a path's start, so the desorption barrier is taken as the binding's size. A reaction's values are those of the site where its path was followed, and its product may lie lower at another. A table of the fastest reaction's rates takes each method's own fastest at each temperature. But on a layer each reaction's way in from the gas was followed too, and gives the top where it's the harder step. A layer's loss counts from the intact layer, with any co-reactant apart. It's that of one of the better-held molecules, so a weaker one may go sooner, and the last ones later. A method that has no value for it is given r²SCAN+rVV10's in the fates. Those and the uptakes are a freshly dosed layer's, before any co-reactant. A star marks what is bound to the surface, and ·H a molecule or ligand that has taken up a hydrogen.", "rates": {"about": "Rates are by transition-state theory, from each named method's energies on r²SCAN+rVV10's structures, with a value for each temperature. The spread is the range of the methods' logarithms. rev-vdW-DF2 and optB88-vdW are close kin, so their agreement shows little. Gases are ideal, with their translation, rigid rotation, symmetry number and spin. Calculated vibrations are r²SCAN+rVV10's harmonic ones, of the whole molecule and of the surface's light atoms that it engages. A small imaginary one counts as real, and any under 50 cm⁻¹ is raised to that. Vibrations from the clean face are r²SCAN+rVV10's harmonic ones for the same sort of state without the inhibitor, so they leave out any entropy that crowding takes. Estimated vibrations come from a rule of ours, which turns a gas's rigid motions into soft vibrations and is fitted to calculated ones, so their prefactors are only typical ones. On 919 calculated states, most of them outside that fit, it misses the free energy's thermal part by 12% on average (about 13-fold in a rate at 280 °C), and by far more with bulky ligands, so it's shifted to match a like calculated state where there is one. Every site is taken to cover 0.2 nm², to match the calculated one, to ignore its neighbours and to trap each molecule that strikes it while it's empty. Desorption follows from that by detailed balance. “At once” marks a constant over kT/h, about 10¹³ s⁻¹, where this theory fails and no spread is given. A reaction's rate is how fast an unreacted site is converted for good, if that were its only reaction. A product can fall back until its by-product leaves, or until a further step uses it up, which is assumed to take a second. Only the time that a site spends unreacted is counted, so a rate can exceed that step's. A reaction with no barrier, whose product lies below the bound molecule, is taken straight from the gas, with no wait as that molecule, so its rate is an upper limit. A layer's group that leaves as a molecule counts as lost only once it's in the gas. An H atom that splits off an arriving molecule on a metal is assumed not to return. The rate includes the wait for a molecule, so it can't exceed the collisions, and methods that all reach that limit may still differ on the barrier. Tunnelling, other conformers and a weakly bound molecule's free gliding are left out, so the spread isn't the whole error. These are single steps on an ideal face, and not rates of growth.", "celsius": [250, 400, 550], "pressures_Pa": {"precursor": 10, "inhibitor": 100}}, "surfaces": {"Mo(110)": {"is": "bare Mo(110)", "work_function_eV": {"r²SCAN+rVV10": 4.74}}, "SiO₂": {"is": "amorphous SiO₂ with 4.1 OH per nm²", "note": "This is one patch of 1.5 nm² of one glass, whose sites differ from each other and from other patches'. It has strained small rings, and hollows about 5 Å deep.", "slab's_band_edges_from_the_vacuum_eV": {"r²SCAN+rVV10": {"highest_filled": -8.15, "lowest_empty": -1.93}, "HSE06-D3(BJ)": {"highest_filled": -9.09, "lowest_empty": -1.75}}}}, "precursor_on_the_clean_surfaces": {"Mo(110)": {"cell": "1.12 nm², 64 atoms before the gas, 3×3 k-points and 540 eV", "doubts": ["Some of these results are doubtful; see the notes after them."], "whole_molecule": {"held_by": "4 bonds between its Mo and the face's Mo, 4 bonds between its O and the face's Mo and 5 bonds between its Cl and the face's Mo", "shortest_distances_Å": {"its Mo to the face's Mo": 2.39, "its O to the face's Mo": 1.91, "its Cl to the face's Mo": 2.51}, "its_most_stretched_bond": "Mo–Cl, by 27%", "bader_charge_of_the_bound_molecule_e": -2.42, "binding_energy_eV": {"r²SCAN+rVV10": -5.06, "rev-vdW-DF2": -4.54, "optB88-vdW": -4.52, "spread": "0.54 eV (11%)"}, "vibrations": "calculated", "desorption": {"log10_prefactor_per_second_at_400_C": 17.6, "log10_rate_constant_per_second": {"r²SCAN+rVV10": [-30.1, -19.5, -12.7], "rev-vdW-DF2": [-25.1, -15.5, -9.5], "optB88-vdW": [-24.9, -15.4, -9.4], "spread": [5.2, 4.1, 3.3]}}}, "fastest_reaction_by_r²SCAN+rVV10_at_400_C": {"equation": "MoO₂Cl₂ → MoO₂Cl* + Cl*", "doubts": ["Some of these results are doubtful; see the notes after them."], "sort": "scission of its Mo–Cl bond", "bader_charge_of_the_gas's_atoms_at_its_end_e": -2.71, "reaction_energy_eV": {"r²SCAN+rVV10": -5.98, "rev-vdW-DF2": -5.35, "optB88-vdW": -5.3, "spread": "0.68 eV (11%)"}, "vibrations": "calculated", "notes_on_the_results": {"doubts": ["No barrier was found on the path to its product, so its rate is an upper limit.", "Its reaction energy is that of a lower form of the product, to which no way was calculated."]}}, "other_reactions": [{"equation": "MoO₂Cl₂ → MoOCl* + O* + Cl*, in which further bonds part too", "doubts": ["Some of these results are doubtful; see the notes after them."], "r²SCAN+rVV10": {"reaction_energy_eV": -6.15}, "notes_on_the_results": {"doubts": ["Another proposed path, which might be lower, came to nothing in DFT.", "One of its bonds parts where no saddle was located, so its saddle is that of another stage.", "Bonds other than its own changed too, and the energies include that."]}}], "notes_on_the_results": {"doubts": ["The bound molecule has a bond far longer than in the gas (Mo–Cl, by 27%), so it's only loosely called whole.", "The single point of the bound molecule has a force of 0.18 eV/Å, where the run that made its structure had 0.02. That run had no spin, and the single point has moments."]}}, "SiO₂": "It isn't given here."}, "inhibitor_on_the_clean_surfaces": {"Mo(110)": {"cell": "1.12 nm², 64 atoms before the gas, 3×3 k-points and 510 eV", "whole_molecule": {"held_by": "3 bonds between its N and the face's Mo", "shortest_distances_Å": {"its N to the face's Mo": 2.36}, "its_most_stretched_bond": "Si–N, by 6%", "bader_charge_of_the_bound_molecule_e": -0.26, "binding_energy_eV": {"r²SCAN+rVV10": -1.74, "rev-vdW-DF2": -1.45, "optB88-vdW": -1.46, "spread": "0.29 eV (17%)"}, "vibrations": "calculated", "desorption": {"log10_prefactor_per_second_at_400_C": 21.4, "log10_rate_constant_per_second": {"r²SCAN+rVV10": [5.5, 9.1, 11.3], "rev-vdW-DF2": [8.3, 11.3, 13.1], "optB88-vdW": [8.3, 11.2, 13.1], "spread": [2.8, 2.2, 1.8]}}}, "fastest_reaction_by_r²SCAN+rVV10_at_400_C": {"equation": "SiMe(NMe₂)₃ → SiMe(NMe₂)₂* + NMe₂*", "doubts": ["Some of these results are doubtful; see the notes after them."], "sort": "scission of its Si–NMe₂ bond", "lengths_at_its_top_Å": {"Si–N, parting": 2.02}, "bader_charge_of_the_gas's_atoms_at_its_end_e": -1.03, "reaction_energy_eV": {"r²SCAN+rVV10": -3.5, "rev-vdW-DF2": -3.18, "optB88-vdW": -3.16, "spread": "0.34 eV (10%)"}, "vibrations": "calculated", "log10_prefactor_per_second_at_400_C": 12.8, "notes_on_the_results": {"doubts": ["Its reaction energy is that of a lower form of the product, to which no way was calculated."]}}, "other_reactions": [{"equation": "SiMe(NMe₂)₃ → C₇H₂₀N₃Si* + H*, by C–H scission", "doubts": ["Some of these results are doubtful; see the notes after them."], "r²SCAN+rVV10": {"reaction_energy_eV": -2.69}, "notes_on_the_results": {"doubts": ["Its reaction energy is that of a lower form of the product, to which no way was calculated."]}}]}, "SiO₂": {"cell": "1.45 nm², 101 atoms before the gas, 1×1 k-points and 540 eV", "whole_molecule": {"held_by": "2 hydrogen bonds between its N and the face's H", "shortest_distances_Å": {"its N to the face's H": 1.64}, "bader_charge_of_the_bound_molecule_e": 0.17, "binding_energy_eV": {"r²SCAN+rVV10": -1.27, "rev-vdW-DF2": -1.18, "optB88-vdW": -1.46, "HSE06-D3(BJ)": -1.28, "ωB97M-V": -1.21, "spread": "0.28 eV (22%)"}, "vibrations": "calculated", "desorption": {"log10_prefactor_per_second_at_400_C": 20.2, "log10_rate_constant_per_second": {"r²SCAN+rVV10": [9.1, 11.6, 13.1], "rev-vdW-DF2": [9.9, 12.2, "at once"], "optB88-vdW": [7.2, 10.2, 12.0], "HSE06-D3(BJ)": [9.0, 11.5, 13.1], "ωB97M-V": [9.7, 12.0, "at once"], "spread": [2.7, 2.0, null]}}}, "fastest_reaction_by_r²SCAN+rVV10_at_400_C": {"equation": "O–H* + SiMe(NMe₂)₃ → O–SiMe(NMe₂)₂* + HNMe₂", "sort": "exchange of its NMe₂ with the face's O–H", "lengths_at_its_top_Å": {"O–H, parting": 2.11, "H–N, forming": 1.02, "Si–O, forming": 2.09}, "desorption_barrier_of_the_by_product_eV": {"r²SCAN+rVV10": 0.29, "rev-vdW-DF2": 0.19, "optB88-vdW": 0.32, "HSE06-D3(BJ)": 0.25, "ωB97M-V": 0.32, "spread": "0.13 eV (45%)"}, "vibrations": "calculated", "log10_prefactor_per_second_at_400_C": 12.2}, "other_reactions": [{"equation": "SiMe(NMe₂)₃ → SiC₇H₂₁N₃(H)*, with what it took from the face in brackets", "r²SCAN+rVV10": {"reaction_energy_eV": -1.45}, "notes_on_the_results": {"doubts": ["At 400 °C its product mostly falls back."]}}]}}, "inhibitor_layers": {"Mo(110)": {"form": "a layer of SiC₅H₁₅N₂ and C₂H₆N from SiMe(NMe₂)₃, held by Si–Mo and N–Mo bonds (SiMe(NMe₂)₃ → SiC₅H₁₅N₂* + C₂H₆N*)", "molecules_in_the_cell": 2, "molecules_per_nm2": 1.3, "height_Å": 4.7, "bonds_to_the_face_of_its_largest_fragment": {"Si–Mo": {"for_each_molecule": 1.0, "mean_Å": 2.52}, "N–Mo": {"for_each_molecule": 2.0, "mean_Å": 2.34}}, "share_of_the_face_hidden_from_above": 0.91, "widest_opening_from_above_Å": 1.2, "widest_opening_with_one_missing_Å": 7.1, "energy_of_adding_the_first_eV": {"r²SCAN+rVV10": -3.69, "rev-vdW-DF2": -3.41, "optB88-vdW": -3.37, "spread": "0.32 eV (9%)"}, "loss_by_heat": {"equation": "C₅H₁₅N₂Si* → CH₃* + C₄H₁₂N₂Si*", "doubts": ["Some of these results are doubtful; see the notes after them."], "reaction_energy_eV": {"r²SCAN+rVV10": 0.32, "rev-vdW-DF2": 0.31, "optB88-vdW": 0.41, "spread": "0.10 eV (31%)"}, "vibrations": "calculated and estimated", "log10_rate_of_crossing_its_top_per_molecule_per_second": {"r²SCAN+rVV10": [4.9, 6.6, 7.7], "rev-vdW-DF2": [5.4, 7.0, 8.0], "optB88-vdW": [4.7, 6.4, 7.6], "spread": [0.7, 0.6, 0.4]}, "notes_on_the_results": {"doubts": ["By r²SCAN+rVV10 at 400 °C its product mostly falls back, so its rate of crossing is an upper limit on its decomposing by this path.", "A stretch of its way has no located saddle, and a higher one may lie there.", "In C₅H₁₅N₂Si* → CH₃* + C₄H₁₂N₂Si* nothing was followed to the gas. Its products lie where the path ended, which may be far above their lowest places. So the molecule may decompose nearly as fast as it crosses that top.", "Its molecules also rest on the face by a fully bonded N, O or S. Scissions at that atom weren't searched, so the layer may go far sooner than this."]}}}, "SiO₂": {"form": "a layer of SiC₅H₁₅N₂ from SiMe(NMe₂)₃, held by Si–O bonds, in place of some of the face's H (SiMe(NMe₂)₃ + H* → SiC₅H₁₅N₂* + C₂H₇N)", "molecules_in_the_cell": 2, "molecules_per_nm2": 1.4, "height_Å": 4.0, "bonds_to_the_face": {"Si–O": {"for_each_molecule": 1.0, "mean_Å": 1.65}}, "hydrogen_bonds": {"the face's O–H to its N": {"for_each_molecule": 0.5, "mean_Å": 1.71}}, "share_of_the_face_hidden_from_above": 0.59, "widest_opening_from_above_Å": 4.5, "widest_opening_with_one_missing_Å": 8.2, "face's_protons_left_in_the_cell": {"O–H": 4}, "energy_of_adding_the_first_eV": {"r²SCAN+rVV10": -1.49, "rev-vdW-DF2": -1.37, "optB88-vdW": -1.59, "HSE06-D3(BJ)": -1.5, "ωB97M-V": -1.46, "spread": "0.22 eV (15%)"}, "loss_by_heat": {"equation": "C₅H₁₅N₂Si* + H* → CH₄ + C₄H₁₂N₂Si*", "doubts": ["Some of these results are doubtful; see the notes after them."], "vibrations": "calculated", "log10_rate_per_molecule_per_second": {"r²SCAN+rVV10": [-12.5, -6.6, -2.8], "rev-vdW-DF2": [-11.1, -5.5, -1.9], "optB88-vdW": [-10.7, -5.2, -1.7], "HSE06-D3(BJ)": [-14.0, -7.7, -3.8], "ωB97M-V": [-12.3, -6.5, -2.7], "spread": [3.3, 2.5, 2.1]}, "notes_on_the_results": {"doubts": ["Its saddle is very loose, or another motion's."]}}}}, "precursor_on_a_full_layer": {"SiO₂": {"cell": "1.45 nm², with 145 atoms in the slab and its layer, 1×1 k-points and a cutoff of 540 eV", "doubts": ["Some of these results are doubtful; see the notes after them."], "whole_molecule": {"held_by": "bonding of its Mo to the face's O", "shortest_distances_Å": {"its Mo to the face's O": 2.5}, "height_of_its_Mo_above_the_undisturbed_layer's_highest_heavy_atom_Å": -1.5, "bader_charge_of_the_bound_molecule_e": -0.06, "binding_energy_eV": {"r²SCAN+rVV10": -0.64, "rev-vdW-DF2": -0.49, "optB88-vdW": -0.73, "HSE06-D3(BJ)": -0.71, "spread": "0.24 eV (38%)"}, "vibrations": "estimated", "desorption": {"log10_rate_constant_per_second": {"r²SCAN+rVV10": [12.3, "at once", "at once"], "rev-vdW-DF2": ["at once", "at once", "at once"], "optB88-vdW": [11.5, 13.1, "at once"], "HSE06-D3(BJ)": [11.6, "at once", "at once"]}}}, "fastest_reaction_by_r²SCAN+rVV10_at_400_C": {"equation": "O–H* + MoO₂Cl₂ → O–MoO₂Cl* + HCl", "sort": "exchange of its Cl with the face's O–H", "lengths_at_its_top_Å": {"O–H, parting": 1.04, "H–Cl, forming": 1.79, "Mo–O, forming": 2.13}, "reaction_energy_with_the_by_product_in_the_gas_eV": {"r²SCAN+rVV10": 0.02, "rev-vdW-DF2": 0.19, "optB88-vdW": -0.01, "HSE06-D3(BJ)": -0.1, "spread": "0.29 eV"}, "desorption_barrier_of_the_by_product_eV": "The products lie under 0.1 eV higher apart than where the path ended, which may be a strained state.", "vibrations": "calculated and estimated", "log10_prefactor_per_second_at_400_C": 13.2}, "other_reactions": [{"equation": "O–[C₅H₁₅N₂Si]* + MoO₂Cl₂ → O–MoOCl₂(O[C₅H₁₅N₂Si])*, where the inhibitor's group is in square brackets", "doubts": ["Some of these results are doubtful; see the notes after them."], "r²SCAN+rVV10": {"reaction_energy_eV": -0.97}, "notes_on_the_results": {"doubts": ["At 400 °C its product mostly falls back.", "Its saddle wasn't followed down to the reactants and the products.", "Its saddle is so flat that the precursor's and the reacting atoms' vibrations show no unstable mode, so it may be only a shoulder.", "Other bonds changed too, or an inhibitor was pushed up, and the energies include that."]}}], "notes_on_the_results": {"doubts": ["D3's coefficients for Mo switch near these structures, by a step of about 0.09 eV for each such atom, so HSE06-D3(BJ)'s values are less sure."]}}}, "precursor_on_a_layer_with_one_molecule_missing": {"Mo(110)": {"note": "These take the layer as given, though r²SCAN+rVV10 doesn't show it to stay at 250 or 400 or 550 °C.", "cell": "1.54 nm², with 120 atoms in the slab and its layer, 2×2 k-points and a cutoff of 540 eV", "not_searched": ["No further reaction was searched, since in the learned potential the precursor reacts freely with the face itself."], "whole_molecule": {"held_by": "bonding of its Mo to the face's Mo, bonding of its O to the face's Mo and bonding of its Cl to the face's Mo", "shortest_distances_Å": {"its Mo to the face's Mo": 2.37, "its O to the face's Mo": 1.99}, "height_of_its_Mo_above_the_undisturbed_layer's_highest_heavy_atom_Å": -1.7, "bader_charge_of_the_bound_molecule_e": -2.24, "binding_energy_eV": {"r²SCAN+rVV10": -5.32, "rev-vdW-DF2": -4.86, "optB88-vdW": -4.95, "spread": "0.46 eV (9%)"}, "vibrations": "estimated", "desorption": {"log10_prefactor_per_second_at_400_C": 18.2, "log10_rate_constant_per_second": {"r²SCAN+rVV10": [-32.0, -20.8, -13.7], "rev-vdW-DF2": [-27.6, -17.4, -10.9], "optB88-vdW": [-28.5, -18.0, -11.5], "spread": [4.4, 3.4, 2.8]}}}, "fastest_reaction_by_r²SCAN+rVV10_at_400_C": {"equation": "MoO₂Cl₂ → MoO₂Cl* + Cl*", "doubts": ["Some of these results are doubtful; see the notes after them."], "sort": "scission of its Mo–Cl bond", "reaction_energy_eV": {"r²SCAN+rVV10": -5.43, "rev-vdW-DF2": -4.9, "optB88-vdW": -4.93, "spread": "0.53 eV (10%)"}, "vibrations": "from the clean face and estimated", "notes_on_the_results": {"doubts": ["No barrier was found on the path to its product, so its rate is an upper limit.", "That nothing hinders its way from the gas is the learned potential's finding alone."]}}, "other_reactions": [{"equation": "MoO₂Cl₂ → its products* (Mo–Cl parted)", "doubts": ["Some of these results are doubtful; see the notes after them."], "r²SCAN+rVV10": {"reaction_energy_eV": -5.53}, "notes_on_the_results": {"doubts": ["No barrier was found.", "That nothing hinders its way from the gas is the learned potential's finding alone."]}}]}, "SiO₂": {"cell": "1.45 nm², with 123 atoms in the slab and its layer, 1×1 k-points and a cutoff of 540 eV", "whole_molecule": {"held_by": "bonding of its Mo to the face's O and hydrogen bonding of its Cl to the face's H", "shortest_distances_Å": {"its Cl to the face's H": 2.33, "its Mo to the face's O": 2.41}, "height_of_its_Mo_above_the_undisturbed_layer's_highest_heavy_atom_Å": -1.5, "bader_charge_of_the_bound_molecule_e": -0.05, "binding_energy_eV": {"r²SCAN+rVV10": -0.91, "rev-vdW-DF2": -0.67, "optB88-vdW": -0.9, "HSE06-D3(BJ)": -0.97, "spread": "0.30 eV (33%)"}, "vibrations": "estimated", "desorption": {"log10_prefactor_per_second_at_400_C": 18.2, "log10_rate_constant_per_second": {"r²SCAN+rVV10": [9.5, 11.5, 12.7], "rev-vdW-DF2": [11.9, "at once", "at once"], "optB88-vdW": [9.6, 11.6, 12.8], "HSE06-D3(BJ)": [9.0, 11.1, 12.4], "spread": [2.9, null, null]}}}, "fastest_reaction_by_r²SCAN+rVV10_at_400_C": {"equation": "O–H* + MoO₂Cl₂ → O–MoO₂Cl* + HCl", "sort": "exchange of its Cl with the face's O–H", "lengths_at_its_top_Å": {"O–H, parting": 1.2, "H–Cl, forming": 1.56, "Mo–O, forming": 2.13}, "reaction_energy_with_the_by_product_in_the_gas_eV": {"r²SCAN+rVV10": -0.1, "rev-vdW-DF2": 0.0, "optB88-vdW": -0.16, "HSE06-D3(BJ)": -0.21, "spread": "0.21 eV (210%)"}, "desorption_barrier_of_the_by_product_eV": {"r²SCAN+rVV10": 0.55, "rev-vdW-DF2": 0.52, "optB88-vdW": 0.61, "HSE06-D3(BJ)": 0.55, "spread": "0.09 eV (16%)"}, "vibrations": "calculated and estimated", "log10_prefactor_per_second_at_400_C": 13.2}, "other_reactions": [{"equation": "O–[C₅H₁₅N₂Si]* + MoO₂Cl₂ → O–MoOCl₂(O[C₅H₁₅N₂Si])*, where the inhibitor's group is in square brackets", "r²SCAN+rVV10": {"reaction_energy_eV": -0.24}, "notes_on_the_results": {"doubts": ["At 400 °C its product mostly falls back."]}}]}}, "comparison": {"about": "These are calculated steps on ideal slabs, and no forecast of whether or where a film grows, even where the methods agree. A rule that we built on such steps called 22 of 50 published cases of selective deposition rightly (44%), where always saying “no selectivity” gets 25. What follows comes from the same states as the rates above. The precursor's uptake is how often an empty site gains it for at least a second. Where the bound molecule stays that long, every collision is assumed to count, less any that a calculated saddle before that state turns back. Otherwise it's the collisions times the chance of its likeliest reaction that leaves its central atom there. It has a range where a product can fall back or carry that atom off, or where the whole molecule, if it ignored its neighbours, would fill most sites but leaves within a second, as the further step that uses that state up takes a second or no time. Where r²SCAN+rVV10 has a by-product leave within that second, its calculated exit is the further step, and gives no range. By our own criterion the inhibitor stays where a lone molecule takes the layer's form within 100 s at 100 Pa, and then can't return to the gas within a second. A form that loses an H to a metal, or an acidic one to a bare metallic nitride's N or a metal's adsorbed O (whose hop to the metal is assumed), stays instead unless it's over 0.2 eV uphill in free energy, with that H adsorbed or gone as H₂ at 0.1 Pa, and always where we lack the H's energy. The layer is then taken to be complete, unless heat removes one of its molecules, or takes one over the top of a scission on a metal (other than a β hydrogen's), within a second, which may only thin it, and the precursor then has no rate. Nor has it where a form that wouldn't last crosses such a top, or loses one of two fragments other than H, sooner than it returns to the gas. Otherwise, where no form stays the surface is taken to be clean, though a few molecules may still break there, and where only another form does, whose layer wasn't calculated, the precursor has no rate. A layer is full by our own cut-off on what a further molecule gains, and a missing molecule's site is as it was before the inhibitor came. Further bonds, cross-links and reactions of a molecule's leftover ligands are left out, and only a few sorts of loss were searched. A form that has given off a by-product is assumed not to return, though on a hydroxylated oxide it might, by taking a neighbouring OH's proton.", "the_inhibitor's_fate": {"Mo(110)": {"note": "These leave out a possible way of decomposing, which wasn't searched.", "r²SCAN+rVV10": ["thins or decomposes", "thins or decomposes", "thins or decomposes"], "rev-vdW-DF2": ["thins or decomposes", "thins or decomposes", "stays in another form"], "optB88-vdW": ["thins or decomposes", "thins or decomposes", "stays in another form"]}, "SiO₂": {"r²SCAN+rVV10": ["stays", "stays", "stays"], "rev-vdW-DF2": ["stays", "stays", "stays"], "optB88-vdW": ["stays", "stays", "stays"], "HSE06-D3(BJ)": ["stays", "stays", "stays"], "ωB97M-V": ["stays", "stays", "stays"]}}, "at_400_C": {"the inhibitor": "By r²SCAN+rVV10, on Mo(110) the inhibitor thins or decomposes, and on SiO₂ it stays. On Mo(110) heat breaks up a better-held molecule of the layer in very roughly 10^-7 s (C₅H₁₅N₂Si* → CH₃* + C₄H₁₂N₂Si*, +0.3 eV), though its fragments may rejoin. What that leaves can differ from the calculated gap. On SiO₂ one more molecule would still lower the free energy, by up to 0.8 eV, so a real layer may be denser, and may block better. On SiO₂ each of its molecules keeps a reactive group on its Si, whose further reactions are left out. On SiO₂ no rate is given for the layer's loss by H₂."}}, "run_times": {"about": "Measured hours of all the calculations that this pair draws on, most of which other records share. A card is a GPU.", "programs": ["dft", "dft", "PET-MAD-S 1.6.0", "simple-dftd3 1.7"], "r²SCAN+rVV10": {"core_hours": 1440.98}, "rev-vdW-DF2": {"core_hours": 141.0}, "optB88-vdW": {"core_hours": 124.06}, "HSE06-D3(BJ)": {"core_hours": 54.1, "card_hours": 0.01}, "ωB97M-V": {"core_hours": 60.44, "card_hours": 0.02}, "searches, and other runs": {"core_hours": 402.82, "card_hours": 0.16}}}